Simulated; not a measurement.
{"formula": "Mg3PdZn2", "space_group": "Cmmm", "property": "relaxed structure and formation energy", "method": {"name": "r²SCAN", "program": "dft", "known_error": "On alloys and other crystals with few anions or none in our tests, it missed measured formation enthalpies by 0.05 eV per atom and volumes by 1.5% on average. Its competing phases and elements may have used any of our builds. Put on one zero, their energies agreed within 0.13 meV per atom in nine of ten, but about one magnetic run in fifty ended in another state."}, "notes": ["The hull is built from a list of measured and predicted phases of these elements, in the same method. Most of those were relaxed by a learned potential and then loosely by DFT, which in a few left the potential's cell as it was.", "In our tests the cohesive energies of 22 transition metals missed by 0.4 eV per atom on average, and a compound carries its elements' errors in proportion.", "The states at the Fermi level are averaged over about 0.1 eV.", "A label such as Mg1 counts that element's sites, in the structure's order.", "The formation energy is relative to hcp Mg, fcc Pd (ferromagnetic in r²SCAN, unlike the real metal; the moments lower that metal by about 10 meV per Pd atom) and hcp Zn.", "Our list of phases has no other structure of this formula, so none was compared."], "values": {"formation_energy_eV_per_atom": -0.316, "energy_above_hull_meV_per_atom": 54, "cohesive_energy_eV_per_atom": 2.35, "band_gap_eV": 0.0, "states_at_fermi_level_per_eV_per_atom": 0.28, "unenhanced_sommerfeld_coefficient_mJ_per_K2_per_mol_of_atoms": 0.66, "density_g_per_cm3": 5.15, "volume_Å3_per_atom": 16.66, "magnetic_order": "none", "dimensions_of_bonding": 3, "is_polar": false, "nearest_neighbours_Å": {"Mg–Pd": 2.73, "Mg–Zn": 2.79}, "neighbours": {"Mg1": "4 Pd at 2.79 Å, 4 Zn at 2.79 Å and 6 Mg (4 at 3.15 and 2 at 3.27 Å)", "Mg2": "2 Pd at 2.73 Å, 6 Zn (4 at 2.79 and 2 at 2.84 Å) and 6 Mg (2 at 3.15, 2 at 3.27 and 2 at 3.29 Å)", "Pd": "8 Mg (4 at 2.73 and 4 at 2.79 Å) and 4 Zn at 3.20 Å", "Zn": "8 Mg (6 at 2.79 and 2 at 2.84 Å), 4 Zn (2 at 3.19 and 2 at 3.27 Å) and 2 Pd at 3.20 Å"}, "shortest_distances_of_other_pairs_Å": {"Pd–Pd": 3.27}, "lowest_mixture_of_other_formulas": [{"formula": "Mg2PdZn3", "space_group": "R-3m", "share_of_atoms": 0.5, "formation_energy_eV_per_atom": -0.409, "structure_is_from": "Alexandria"}, {"formula": "Mg4PdZn", "space_group": "I422", "share_of_atoms": 0.5, "formation_energy_eV_per_atom": -0.331, "structure_is_from": "Alexandria"}], "energy_above_that_mixture_meV_per_atom": 54}, "structure": {"cell": {"a": 4.514, "b": 13.558, "c": 3.266}, "sites": [["Mg", "2a", 0, 0, 0], ["Mg", "4i", 0, 0.3384, 0], ["Pd", "2c", 0.5, 0, 0.5], ["Zn", "4j", 0, 0.1668, 0.5]], "relaxed_in": "r²SCAN", "before_relaxation": {"source": "a calculated one from the Alexandria database", "space_group": "Cmmm", "cell": {"a": 4.661, "b": 13.958, "c": 3.178}, "sites": [["Mg", "2a", 0, 0, 0], ["Mg", "4i", 0, 0.3408, 0], ["Pd", "2c", 0.5, 0, 0.5], ["Zn", "4j", 0, 0.1703, 0.5]]}}, "notes_on_the_results": {"notes": ["DFT reaches this structure both by itself and after a learned potential has taken the relaxation's first steps. No distortion of lower symmetry was looked for, except any that an order of spins or orbitals brings, so the crystal may be unstable against one.", "No lower state came from starting with parallel spins."]}, "run_times": {"relaxation_and_ground_state": ["The learned potential PET-MAD, first guess at the structure, which DFT may not use (6 atoms): 10 s on 4 vCPUs (AMD EPYC).", "r²SCAN single point, 6 runs (6 atoms): from 7 s (105 k-points, spin-polarised) to 14 s (320 k-points, spin-polarised, light settings) on 4 vCPUs, summing to 61 s.", "r²SCAN relaxation, 4 runs (6 atoms): from 8 s (168 k-points, 2 steps) to 27 s (384 k-points, 11 steps) on 4 vCPUs (AMD EPYC), summing to 65 s.", "r²SCAN relaxation (6 atoms, 864 k-points, 6 steps): 10 s on 16 vCPUs (AMD EPYC).", "r²SCAN single point with band energies (6 atoms, 432 k-points, bands at 358 k-points): 8 s on 16 vCPUs (AMD EPYC).", "Together these used 14 vCPU-minutes."]}}